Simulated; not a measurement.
{"what": "The least recoil energy that knocks Cl off a surface, as in sputtering and in the ion step of plasma atomic layer etching", "surface": "a monolayer of MoS₂, then modified (added Cl: 16 in the cell, or 11.5 per nm²)", "kick": "It's given to the Cl atom, along the outward normal.", "series": "Other records change the material, its ending, the modifier, its coverage, the kicked atoms or the angle.", "method": "Born–Oppenheimer molecular dynamics in plane-wave PAW DFT, with r²SCAN in VASP, a cutoff of 400 eV and no dipole correction. It has Γ alone, Gaussian smearing of 0.08 eV, whose free energy it follows, and the PAW files Cl, Mo and S.", "search": "The kicked atoms are given one common velocity, and the rest start still, at 0 K. Velocity Verlet moves them on VASP's forces, with no thermostat and a time step that keeps each move under about 0.1 Å. As bonds stretch, the electrons are solved again from spin-polarised starts, and a lower state is taken. A trial near the threshold then goes back to about where that state became the lower. The energy that it still gains is added to the outward motion of the kicked atoms and their ligands. A trial ends once the leading atom has turned back, or has come clear, with whatever it carries, by 2.5 Å more than the covalent radii's sum and at least 4 Å, or by 0.8 Å less once it's over the whole slab and pulled by under 0.2 eV/Å. One that does neither in 1.6 ps or 700 steps, or that nears the slab's next image, counts as not leaving. One that is clear counts as leaving if it has energy to spare. That is its kinetic energy along the normal, less the binding that remains and the numerical drift of the total energy, of which a hot molecule, or one with atoms that weren't kicked, is charged only its rise's share. The binding comes from the slab and the fragment calculated apart, each neutral and as it stands. Kicks are tried until one that takes it off and one that doesn't lie within 6%. That assumes that a stronger kick never does less, which can fail where the atom runs into others or can take them with it.", "limits": "This is one site and one direction, and counts only the first flight. What leaves is taken to be neutral, and the electrons stay in their lowest state that was found. Their total spin is free to change, which a real flight may be too quick for, and would then cost more. There are no vibrations, which would spread the threshold, and no spin–orbit coupling, which would lower it for a heavy open-shell atom. It isn't the ion energy at which sputtering begins, since an ion passes on only part of its energy, and that has to be turned outwards.", "check_against_measurements": "Three thresholds in r²SCAN were checked against electron-beam damage. A threshold's largest part is the energy to free an atom, which was checked by 24 elements' cohesive energies, without zero-point or spin–orbit terms. In r²SCAN those are a mean of 0.36 eV (6%) off, and the differences between elements 0.51 eV (25%), of which 94% have the right sign. The three thresholds meet the marks that were set beforehand, and those differences miss theirs, of 20%. Neither check has a surface of this sort, so it's unchecked.", "slab": "Mo₁₆Cl₁₆S₃₂, over 140 Å². The sheet has the bulk crystal's lattice, and hangs free. The modified layer is the lowest, in r²SCAN+rVV10 in our DFT code, of those that learned potentials proposed after 30,579 trial structures. A plasma leaves a layer that is less ordered, and often thicker. Its lattice is r²SCAN+rVV10's, from our DFT code. Its free atoms were relaxed in r²SCAN in VASP, to a largest force of 0.04 eV/Å.", "threshold_in_r²SCAN": {"no_threshold": "The search was stopped unfinished, for want of computing time. A kick of 2.445 eV took the Cl off, as ClS. The threshold may be much lower."}, "the_kicked_atoms": {"about": "In r²SCAN, before the kick. Bonds are judged by distance, up to 1.25 times the covalent radii's sum, but none is counted between a compound's cations, and only one for an H on a non-metal. Bader's charges scatter by about 0.1 e between like atoms.", "kicked_mass_Da": 35.5, "depth_of_the_Cl_under_the_highest_atom_Å": 3.25, "bonds_to_the_rest_Å": {"Cl–S": [2.0]}, "Bader_charges_e": {"the_kicked_Cl": -0.14, "mean_of_the_atoms_that_hold_it": {"S": 0.33}}, "the_slab's_gap_on_these_k_points_eV": 0.17, "the_slab's_moment_μB": 2.0}, "frozen_removal_energy": {"about": "The energy to take the kicked atoms far away with every atom frozen, theirs and the slab's, as single points on the r²SCAN structure. The slab and the free atoms are each neutral, and each the lowest that a few starting spins led to. The other methods start from r²SCAN's electronic states, and only rVV10 has long-range dispersion. Nothing relaxes, so it's more than a desorption energy.", "eV": {"r²SCAN": 2.01, "r²SCAN+rVV10": 2.17, "PBEsol": 2.31, "RPBE": 1.63, "HSE06": 2.17}, "the_methods": "agree that it costs energy", "spread_eV": 0.67, "spread_%_of_r²SCAN's": 33.5, "moments_in_r²SCAN_μB": {"free Cl": 1, "the slab that is left": 1.13}}, "trials_in_r²SCAN": [{"kick_eV": 2.445, "outcome": "ClS leaves", "after_fs": 385, "steps_calculated": 120, "highest_rise_Å": 4.86, "kinetic_energy_along_the_normal_eV": 0.58, "binding_that_remains_eV": 0.04, "spare_eV": 0.53, "drift_of_the_total_energy_%_of_the_kick": 0.9}, {"kick_eV": 2.876, "outcome": "the Cl turned back", "after_fs": 531, "steps_calculated": 141, "highest_rise_Å": 2.97, "drift_of_the_total_energy_%_of_the_kick": -1.2}, {"kick_eV": 2.992, "outcome": "Cl leaves", "after_fs": 192, "steps_calculated": 54, "highest_rise_Å": 3.58, "kinetic_energy_along_the_normal_eV": 0.2, "binding_that_remains_eV": 0.09, "spare_eV": 0.11, "drift_of_the_total_energy_%_of_the_kick": 0.0}, {"kick_eV": 3.113, "outcome": "Cl leaves", "after_fs": 187, "steps_calculated": 54, "highest_rise_Å": 4.2, "kinetic_energy_along_the_normal_eV": 0.5, "binding_that_remains_eV": 0.08, "spare_eV": 0.43, "drift_of_the_total_energy_%_of_the_kick": -0.4}], "the_slowest_flight_that_left": {"about": "In r²SCAN, after the kick of 2.445 eV. The rise, the kinetic energy and the pull are along the normal, for the centre of mass of the kicked atoms with any ligands that hung on them, less any that have broken away. Their moment is that within the PAW spheres, which hold only part of it.", "columns": ["fs", "rise_Å", "kinetic_energy_eV", "the_cell's_potential_energy_eV", "pull_back_eV_per_Å", "moment_μB"], "rows": [[15.6, 0.54, 1.86, 0.51, 1.68, 0.01], [33.86, 1.06, 1.21, 0.86, 1.02, 0.24], [55.3, 1.54, 0.64, 0.99, 1.42, 0.21], [104.67, 2.02, 0.33, 0.48, -2.93, 0.18], [278.38, 2.51, 0.46, 0.91, -2.87, 0.09], [303.56, 3.04, 0.51, 0.73, 3.81, 0.2], [338.35, 3.54, 0.97, 1.05, -2.27, 0.08], [357.84, 4.09, 1.77, 0.46, -0.19, 0.16], [372.77, 4.53, 1.37, 0.63, 0.92, 0.2]], "as_ClS_comes_clear": {"angle_from_the_normal_deg": 6, "kinetic_energy_of_its_sideways_motion_eV": 0.01, "kinetic_energy_of_its_rotation_and_vibration_eV": 1.17, "kinetic_energy_of_the_slab_eV": 0.13, "largest_move_of_an_atom_of_the_slab_Å": 0.56}}, "tests_of_the_method": {"The frozen removal energy in r²SCAN on a shifted 2×2 mesh": {"eV": 2.0, "difference_eV": -0.01, "difference_%": -0.4}}, "structure": {"about": "In Å, with atoms counted from 0.", "cell": [[12.693, 0.0, 0.0], [-6.346, 10.992, 0.0], [0.0, 0.0, 23.1]], "symbols": ["S", "S", "S", "S", "S", "S", "S", "S", "S", "S", "S", "S", "S", "S", "S", "S", "Mo", "Mo", "Mo", "Mo", "Mo", "Mo", "Mo", "Mo", "S", "S", "S", "S", "S", "S", "S", "S", "Mo", "Mo", "Mo", "Mo", "Mo", "Mo", "Mo", "Mo", "S", "S", "S", "S", "S", "S", "S", "S", "Cl", "Cl", "Cl", "Cl", "Cl", "Cl", "Cl", "Cl", "Cl", "Cl", "Cl", "Cl", "Cl", "Cl", "Cl", "Cl"], "positions": [[1.571, 0.998, 1.98], [0.201, 3.855, 2.319], [-1.552, 6.429, 1.958], [-3.105, 9.164, 1.894], [4.832, 0.871, 1.883], [3.199, 3.672, 1.941], [1.616, 6.412, 2.038], [0.057, 9.158, 1.991], [7.97, 0.884, 1.962], [6.37, 3.688, 1.954], [4.726, 6.456, 1.914], [3.364, 9.296, 2.364], [11.081, 0.99, 1.939], [9.55, 3.697, 1.946], [7.969, 6.417, 1.904], [6.316, 9.211, 2.076], [-0.217, 1.958, 3.437], [-1.632, 4.654, 3.572], [-3.156, 7.361, 3.493], [-4.678, 10.027, 3.434], [3.343, 1.885, 3.396], [-0.037, 4.198, 9.111], [-0.021, 7.346, 3.54], [-1.569, 10.081, 3.514], [1.591, 1.019, 4.783], [-0.106, 3.721, 5.296], [-1.625, 6.473, 5.106], [-3.178, 9.18, 5.057], [4.779, 0.917, 5.054], [5.936, 3.754, 7.001], [-1.065, 3.311, 7.046], [-0.029, 9.163, 5.116], [3.133, 7.309, 3.549], [1.56, 10.095, 3.606], [0.012, 12.784, 3.489], [-1.596, 15.634, 3.462], [6.357, 7.269, 3.453], [2.441, 9.976, 9.119], [3.114, 12.876, 3.511], [1.63, 15.613, 3.494], [4.779, 6.432, 5.042], [3.129, 9.136, 5.327], [1.566, 11.951, 5.105], [-0.008, 14.675, 4.96], [7.939, 6.444, 5.042], [6.217, 9.23, 4.815], [2.491, 8.437, 7.134], [3.142, 14.694, 5.065], [-0.896, 6.289, 8.627], [0.851, 2.051, 9.568], [7.697, 3.655, 7.936], [2.078, 11.067, 11.094], [1.715, 7.936, 9.841], [1.966, 4.637, 8.026], [-2.108, 3.348, 9.812], [-6.115, 8.93, 6.812], [1.635, 1.141, 6.797], [1.533, 6.323, 5.095], [3.198, 3.66, 5.059], [4.701, 11.906, 5.074], [0.354, 10.778, 8.437], [0.562, 4.942, 11.191], [4.588, 9.456, 9.851], [3.455, 11.555, 7.836]], "held_atoms": [], "kicked_atoms": [50], "direction_of_the_kick": [0, 0, 1], "moves_of_over_0.2_Å_by_the_end_of_the_trial_at_2.445_eV": {"S 29": [-0.3, -0.24, 5.95], "S 30": [0.08, -0.15, 0.13], "Cl 48": [-0.18, -0.24, 0.26], "Cl 49": [0.35, -0.05, -0.08], "Cl 50": [0.0, -0.31, 4.86], "Cl 54": [0.33, -0.39, 0.22], "Cl 60": [-0.12, 0.01, 0.18], "Cl 61": [0.26, -0.23, 0.08]}}, "run_times": ["r²SCAN relaxation in VASP, 2 runs (64 atoms): 2,174 to 3,689 s each on 16 vCPUs (AMD EPYC).", "single point in VASP (r²SCAN), 7 runs (62 to 64 atoms): 584 to 1,203 s each on 16 vCPUs (AMD EPYC, Intel Xeon).", "single points of a free atom or molecule in VASP, in several spin states (r²SCAN), 2 runs (1 to 2 atoms): 31 to 33 s each on 16 vCPUs (AMD EPYC, Intel Xeon).", "a leg of a r²SCAN trajectory in VASP, 26 runs (64 atoms): 1,560 to 8,001 s each on 16 vCPUs (AMD EPYC, Intel Xeon).", "single points in VASP (r²SCAN, r²SCAN+rVV10, PBEsol, RPBE), 2 runs (63 to 64 atoms): 766 to 864 s each on 16 vCPUs (AMD EPYC).", "single points of a free atom or molecule in VASP, in several spin states (r²SCAN, r²SCAN+rVV10, PBEsol, RPBE) (1 atoms): 41 s on 16 vCPUs (AMD EPYC).", "r²SCAN single point in VASP, with Bader's charges by critic2 (64 atoms): 343 s on 16 vCPUs (AMD EPYC).", "single points in VASP (r²SCAN, HSE06), 2 runs (63 to 64 atoms): 2,575 to 2,709 s each on 16 vCPUs (AMD EPYC, Intel Xeon).", "single points of a free atom or molecule in VASP, in several spin states (r²SCAN, HSE06) (1 atoms): 42 s on 16 vCPUs (Intel Xeon)."]}